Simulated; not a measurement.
{"formula": "SrSi(AsO4)2", "space_group": "C2/m", "property": "Seebeck coefficient against doping and temperature", "of": {"carriers": "electrons"}, "method": {"name": "Boltzmann equation at a constant relaxation time, on HSE06's bands with spin–orbit coupling, as our own script fitted them to its levels and r²SCAN's", "program": "The DFT code and BoltzTraP2 26.3.1", "known_error": "In our only tests with gaps over 1 eV in r²SCAN, on three oxides and TiCoSb, whose gaps reach 2.2 eV, it fell short of all 14 measured coefficients, typically by a third."}, "notes": ["BoltzTraP2 interpolated the bands from 327 k-points that symmetry leaves distinct, and misses further points near the edges by about 1 meV.", "Each mass is that of one parabolic band with as many electrons and the same conductivity or Seebeck coefficient.", "The values without an axis are for grains of all orientations side by side. In so low a symmetry the axes are the conductivity's principal ones, which are found anew at each doping and temperature.", "While one sign of carrier conducts, the coefficient depends on how the relaxation time changes with energy, and not on its length. The second set of values has scattering in proportion to the density of states, which in doped crystals missed measurements by more, nearly always falling short, and sometimes had the wrong sign.", "The highest power factor is sought among the dopings of 10¹⁷ to 10²¹ per cm³ that give the coefficient the carriers' own sign, and leave the Fermi level within 0.5 eV of the gap.", "Doping only moves the Fermi level in the static crystal's bands, which is crude at 10²¹ per cm³. Phonon drag and polarons are left out, and whether the crystal can be so doped or so heated isn't calculated.", "The remaining notes are on the crystal's structure and ground state.", "The gap in r²SCAN is typically 20 to 30% too narrow, by our tests."], "caution": "Some of these results are doubtful; see the notes after them.", "values": {"net_doping_per_cm3": [1e+18, 1e+19, 1e+20, 1e+21], "seebeck_coefficient_microvolt_per_K": {"300 K": [-394, -205, -64, null], "600 K": [-485, -290, -118, null], "900 K": [-538, -342, -159, null]}, "seebeck_coefficient_with_scattering_by_density_of_states_microvolt_per_K": {"300 K": [-344, -162, -40, null], "600 K": [-435, -242, -81, null], "900 K": [-487, -291, -115, null]}, "seebeck_coefficient_by_axis_microvolt_per_K": {"best conducting": {"300 K": [-395, -205, -64, null], "600 K": [-485, -290, -118, null], "900 K": [-539, -342, -160, null]}, "second": {"300 K": [-394, -204, -64, null], "600 K": [-485, -290, -118, null], "900 K": [-538, -342, -159, null]}, "third": {"300 K": [-394, -204, -64, null], "600 K": [-485, -289, -118, null], "900 K": [-538, -341, -158, null]}}, "conductivity_over_relaxation_time_1e18_per_ohm_m_s": {"300 K": [0.06, 0.6, 5.7, null], "600 K": [0.058, 0.58, 5.6, null], "900 K": [0.056, 0.56, 5.4, null]}, "conductivity_over_relaxation_time_by_axis_1e18_per_ohm_m_s": {"best conducting": {"300 K": [0.07, 0.7, 6.6, null], "600 K": [0.068, 0.68, 6.5, null], "900 K": [0.066, 0.66, 6.4, null]}, "second": {"300 K": [0.057, 0.57, 5.4, null], "600 K": [0.055, 0.55, 5.3, null], "900 K": [0.053, 0.53, 5.1, null]}, "third": {"300 K": [0.053, 0.53, 5.0, null], "600 K": [0.051, 0.51, 4.9, null], "900 K": [0.05, 0.49, 4.8, null]}}, "fermi_level_above_the_conduction_band_bottom_eV": {"300 K": [-0.05, 0.02, 0.16, null], "600 K": [-0.16, -0.04, 0.15, null], "900 K": [-0.29, -0.11, 0.12, null]}, "conductivity_mass_in_electron_masses": {"300 K": [0.47, 0.47, 0.5, null], "600 K": [0.48, 0.49, 0.51, null], "900 K": [0.5, 0.5, 0.52, null]}, "seebeck_mass_in_electron_masses": {"300 K": [0.46, 0.46, 0.47, null], "600 K": [0.47, 0.47, 0.47, null], "900 K": [0.47, 0.47, 0.48, null]}, "highest_power_factor_over_relaxation_time_1e10_W_per_m_K2_s": {"300 K": 2.8, "600 K": 7.8, "900 K": 14}, "doping_at_that_power_factor_per_cm3": {"300 K": 3e+19, "600 K": 8e+19, "900 K": 1e+20}, "seebeck_coefficient_at_that_power_factor_microvolt_per_K": {"300 K": -131, "600 K": -135, "900 K": -138}, "gap_of_these_bands_eV": 5.56}, "structure": {"cell": {"a": 7.902, "b": 5.207, "c": 7.33, "beta": 93.94}, "sites": [["Sr", "2a", 0, 0, 0], ["Si", "2c", 0, 0, 0.5], ["As", "4i", 0.3672, 0, 0.6992], ["O", "4i", 0.2198, 0, 0.5239], ["O", "4i", 0.3104, 0, 0.9123], ["O", "8j", 0.0066, 0.2365, 0.3214]], "relaxed_in": "r²SCAN", "starting_structure": "a guess, made by putting other elements into a structure that a learned potential had relaxed, and scaling its cell"}, "ground_state": {"method": "r²SCAN", "program": "dft", "energy_above_hull_meV_per_atom": 71, "magnetic_order": "none"}, "notes_on_the_results": {"notes": ["The bands are r²SCAN's, corrected by a fit to HSE06's own levels at 48 k-points. Near the edges the fit misses a point that is left out of it by about 3 meV, on average.", "The bands have a gap of 5.56 eV, against a gap of 4.30 eV in r²SCAN with spin–orbit coupling.", "Within 0.3 eV of their bottom, the conduction bands have minima at Γ (one valley).", "A null Seebeck coefficient at one doping is where the Fermi level would lie over 0.5 eV beyond the gap, which wasn't calculated."]}, "run_times": {"this_property": ["r²SCAN+SOC single point with band energies, 6 runs (12 atoms, 64 k-points): from 6 s (bands at 4 k-points) to 30 s (bands at 122 k-points) on 16 vCPUs, summing to 93 s.", "Gaussian-process model of a hybrid's correction to the bands, 3 runs: 2 s each on 4 vCPUs (Intel Xeon), summing to 6 s.", "HSE06+SOC single point with band energies, 2 runs (12 atoms, 30 k-points, light settings): 69 s (bands at 16 k-points) and 81 s (bands at 20 k-points) on 16 vCPUs (Intel Xeon).", "BoltzTraP2, band interpolation and Boltzmann transport (12 atoms, 7 bands, 327 irreducible k-points): 7 s on 4 vCPUs (Intel Xeon).", "BoltzTraP2, band interpolation and search for valleys (12 atoms, 7 bands, 327 irreducible k-points): 4 s on 4 vCPUs (Intel Xeon).", "Together these used 66 vCPU-minutes."]}}